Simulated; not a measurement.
{"series": "On CuCl₂(001), one Cu atom takes one OiPr after another", "what_changes": "their number", "about": "These values are gathered from the members' own records, and the series may have further members that aren't given here. A pair of members is compared in the methods that have both. The methods disagree on it if two put it in opposite orders, each by more than any stated margin, and it's otherwise too close to tell if one is within that margin. Signs are counted likewise. A percentage is null where the mean size is within the margin. Agreement between methods doesn't show that they're right.", "quantities": [{"quantity": "the energy to take up the last ligand from its acid, in eV", "methods_and_checks": ["A model of a step in thermal atomic layer etching. Materials and reagents are varied systematically, so this pair needn't be a known or workable etch. Each value is the energy of its equation's right side less the left, so a large positive one is a very unfavourable step. What isn't in square brackets is a gas. Each gas is the one written molecule, though some would condense or form dimers, as those of Al and Ga do strongly. Plane-wave PAW DFT, with no zero-point terms. Learned potentials proposed the structures, r²SCAN+rVV10 converged them, and any other method is a single point on those. RPBE has no dispersion term, so can put a state that dispersion binds, as it does a large adsorbed molecule, far too high. This sort missed our check against the temperatures at which chlorosilanes and TiCl₄ begin to etch fluoride powders, which tests only an order. Over 17 cases, the energy of an atom's whole removal from one flat face in r²SCAN+rVV10 put 28 of 38 like pairs (74%) in the measured order, where the mark was 75% and chance gives 50%. Those cases rest on seven slabs, and no other ligand or sort of surface was tested. With two or more ligands on the atom, one search alone can miss a far lower form. "], "members": [{"member": "1", "note": "[surface] + iPrOH → [Cu with 1 OiPr] + HCl. OiPr is isopropoxide. RPBE and rev-vdW-DF2 are less sure here.", "r²SCAN+rVV10": 0.62, "HSE06-D3(BJ)": 0.68, "rev-vdW-DF2": 0.59, "RPBE": 1.13}, {"member": "2", "note": "[Cu with 1 OiPr] + iPrOH → [Cu with 2 OiPr] + HCl. OiPr is isopropoxide. By a learned potential, the surface with 2 OiPr on its Cu atom and 2 Cl fewer is metastable by about 1.5 eV. HSE06-D3(BJ), RPBE and rev-vdW-DF2 are less sure here.", "r²SCAN+rVV10": 1.01, "HSE06-D3(BJ)": 1.06, "rev-vdW-DF2": 0.88, "RPBE": 1.47}], "agreement": {"margin": 0.03, "all methods but RPBE": {"on_each_member's_sign": {"agree": 2, "disagree": 0}, "on_each_pair's_order": {"agree": 1, "disagree": 0}}, "all methods": {"on_each_member's_sign": {"agree": 2, "disagree": 0}, "on_each_pair's_order": {"agree": 1, "disagree": 0}}, "HSE06-D3(BJ) against r²SCAN+rVV10": {"on_each_member's_sign": {"agree": 2, "disagree": 0}, "on_each_pair's_order": {"agree": 1, "disagree": 0}, "mean_difference": 0.055, "mean_absolute_difference_as_percent_of_the_mean_size": 6.7, "mean_absolute_difference_in_changes_between_members_as_percent_of_their_mean_size": 2.6}, "rev-vdW-DF2 against r²SCAN+rVV10": {"on_each_member's_sign": {"agree": 2, "disagree": 0}, "on_each_pair's_order": {"agree": 1, "disagree": 0}, "mean_difference": -0.08, "mean_absolute_difference_as_percent_of_the_mean_size": 9.8, "mean_absolute_difference_in_changes_between_members_as_percent_of_their_mean_size": 25.6}, "RPBE against r²SCAN+rVV10": {"on_each_member's_sign": {"agree": 2, "disagree": 0}, "on_each_pair's_order": {"agree": 1, "disagree": 0}, "mean_difference": 0.485, "mean_absolute_difference_as_percent_of_the_mean_size": 59.5, "mean_absolute_difference_in_changes_between_members_as_percent_of_their_mean_size": 12.8}}}, {"quantity": "the energy for the atom to leave with its ligands, in eV", "methods_and_checks": ["A model of a step in thermal atomic layer etching. Materials and reagents are varied systematically, so this pair needn't be a known or workable etch. Each value is the energy of its equation's right side less the left, so a large positive one is a very unfavourable step. What isn't in square brackets is a gas. Each gas is the one written molecule, though some would condense or form dimers, as those of Al and Ga do strongly. Plane-wave PAW DFT, with no zero-point terms. Learned potentials proposed the structures, r²SCAN+rVV10 converged them, and any other method is a single point on those. RPBE has no dispersion term, so can put a state that dispersion binds, as it does a large adsorbed molecule, far too high. This sort missed our check against the temperatures at which chlorosilanes and TiCl₄ begin to etch fluoride powders, which tests only an order. Over 17 cases, the energy of an atom's whole removal from one flat face in r²SCAN+rVV10 put 28 of 38 like pairs (74%) in the measured order, where the mark was 75% and chance gives 50%. Those cases rest on seven slabs, and no other ligand or sort of surface was tested. With two or more ligands on the atom, one search alone can miss a far lower form. "], "members": [{"member": "1", "note": "[Cu with 1 OiPr] → [vacancy] + CuCl(OiPr). HSE06-D3(BJ), RPBE and rev-vdW-DF2 are less sure here.", "r²SCAN+rVV10": 3.42, "HSE06-D3(BJ)": 3.63, "rev-vdW-DF2": 2.64, "RPBE": 0.66}, {"member": "2", "note": "[Cu with 2 OiPr] → [vacancy] + Cu(OiPr)₂. By a learned potential, the surface with 2 OiPr on its Cu atom and 2 Cl fewer is metastable by about 1.5 eV. HSE06-D3(BJ), RPBE and rev-vdW-DF2 are less sure here.", "r²SCAN+rVV10": 3.18, "HSE06-D3(BJ)": 3.45, "rev-vdW-DF2": 2.47, "RPBE": 0.04}], "agreement": {"margin": 0.03, "all methods but RPBE": {"on_each_member's_sign": {"agree": 2, "disagree": 0}, "on_each_pair's_order": {"agree": 1, "disagree": 0}}, "all methods": {"on_each_member's_sign": {"agree": 2, "disagree": 0}, "on_each_pair's_order": {"agree": 1, "disagree": 0}}, "HSE06-D3(BJ) against r²SCAN+rVV10": {"on_each_member's_sign": {"agree": 2, "disagree": 0}, "on_each_pair's_order": {"agree": 1, "disagree": 0}, "mean_difference": 0.24, "mean_absolute_difference_as_percent_of_the_mean_size": 7.3, "mean_absolute_difference_in_changes_between_members_as_percent_of_their_mean_size": 25.0}, "rev-vdW-DF2 against r²SCAN+rVV10": {"on_each_member's_sign": {"agree": 2, "disagree": 0}, "on_each_pair's_order": {"agree": 1, "disagree": 0}, "mean_difference": -0.745, "mean_absolute_difference_as_percent_of_the_mean_size": 22.6, "mean_absolute_difference_in_changes_between_members_as_percent_of_their_mean_size": 29.2}, "RPBE against r²SCAN+rVV10": {"on_each_member's_sign": {"agree": 2, "disagree": 0}, "on_each_pair's_order": {"agree": 1, "disagree": 0}, "mean_difference": -2.95, "mean_absolute_difference_as_percent_of_the_mean_size": 89.4, "mean_absolute_difference_in_changes_between_members_as_percent_of_their_mean_size": 158.3}}}, {"quantity": "the energy of the whole removal from this site, in eV", "methods_and_checks": ["A model of a step in thermal atomic layer etching. Materials and reagents are varied systematically, so this pair needn't be a known or workable etch. Each value is the energy of its equation's right side less the left, so a large positive one is a very unfavourable step. What isn't in square brackets is a gas. Each gas is the one written molecule, though some would condense or form dimers, as those of Al and Ga do strongly. Plane-wave PAW DFT, with no zero-point terms. Learned potentials proposed the structures, r²SCAN+rVV10 converged them, and any other method is a single point on those. RPBE has no dispersion term, so can put a state that dispersion binds, as it does a large adsorbed molecule, far too high. This sort missed our check against the temperatures at which chlorosilanes and TiCl₄ begin to etch fluoride powders, which tests only an order. Over 17 cases, the energy of an atom's whole removal from one flat face in r²SCAN+rVV10 put 28 of 38 like pairs (74%) in the measured order, where the mark was 75% and chance gives 50%. Those cases rest on seven slabs, and no other ligand or sort of surface was tested. With two or more ligands on the atom, one search alone can miss a far lower form. "], "members": [{"member": "1", "note": "[surface] + iPrOH → [vacancy] + CuCl(OiPr) + HCl. HSE06-D3(BJ), RPBE and rev-vdW-DF2 are less sure here.", "r²SCAN+rVV10": 4.04, "HSE06-D3(BJ)": 4.31, "rev-vdW-DF2": 3.23, "RPBE": 1.79}, {"member": "2", "note": "[surface] + 2 iPrOH → [vacancy] + Cu(OiPr)₂ + 2 HCl. HSE06-D3(BJ), RPBE and rev-vdW-DF2 are less sure here.", "r²SCAN+rVV10": 4.81, "HSE06-D3(BJ)": 5.2, "rev-vdW-DF2": 3.94, "RPBE": 2.64}], "agreement": {"margin": 0.03, "all methods but RPBE": {"on_each_member's_sign": {"agree": 2, "disagree": 0}, "on_each_pair's_order": {"agree": 1, "disagree": 0}}, "all methods": {"on_each_member's_sign": {"agree": 2, "disagree": 0}, "on_each_pair's_order": {"agree": 1, "disagree": 0}}, "HSE06-D3(BJ) against r²SCAN+rVV10": {"on_each_member's_sign": {"agree": 2, "disagree": 0}, "on_each_pair's_order": {"agree": 1, "disagree": 0}, "mean_difference": 0.33, "mean_absolute_difference_as_percent_of_the_mean_size": 7.5, "mean_absolute_difference_in_changes_between_members_as_percent_of_their_mean_size": 15.6}, "rev-vdW-DF2 against r²SCAN+rVV10": {"on_each_member's_sign": {"agree": 2, "disagree": 0}, "on_each_pair's_order": {"agree": 1, "disagree": 0}, "mean_difference": -0.84, "mean_absolute_difference_as_percent_of_the_mean_size": 19.0, "mean_absolute_difference_in_changes_between_members_as_percent_of_their_mean_size": 7.8}, "RPBE against r²SCAN+rVV10": {"on_each_member's_sign": {"agree": 2, "disagree": 0}, "on_each_pair's_order": {"agree": 1, "disagree": 0}, "mean_difference": -2.21, "mean_absolute_difference_as_percent_of_the_mean_size": 49.9, "mean_absolute_difference_in_changes_between_members_as_percent_of_their_mean_size": 10.4}}}, {"quantity": "the energy of the whole removal from the bulk crystal, in eV", "methods_and_checks": ["A model of a step in thermal atomic layer etching. Materials and reagents are varied systematically, so this pair needn't be a known or workable etch. Each value is the energy of its equation's right side less the left, so a large positive one is a very unfavourable step. What isn't in square brackets is a gas. Each gas is the one written molecule, though some would condense or form dimers, as those of Al and Ga do strongly. Plane-wave PAW DFT, with no zero-point terms. Learned potentials proposed the structures, r²SCAN+rVV10 converged them, and any other method is a single point on those. RPBE has no dispersion term, so can put a state that dispersion binds, as it does a large adsorbed molecule, far too high. This sort missed our check against the temperatures at which chlorosilanes and TiCl₄ begin to etch fluoride powders, which tests only an order. Over 17 cases, the energy of an atom's whole removal from one flat face in r²SCAN+rVV10 put 28 of 38 like pairs (74%) in the measured order, where the mark was 75% and chance gives 50%. Those cases rest on seven slabs, and no other ligand or sort of surface was tested. With two or more ligands on the atom, one search alone can miss a far lower form. "], "members": [{"member": "1", "note": "[Cu's share of the crystal] + iPrOH → CuCl(OiPr) + HCl.", "r²SCAN+rVV10": 2.49, "HSE06-D3(BJ)": 2.72, "rev-vdW-DF2": 2.01, "RPBE": 1.07}, {"member": "2", "note": "[Cu's share of the crystal] + 2 iPrOH → Cu(OiPr)₂ + 2 HCl.", "r²SCAN+rVV10": 3.26, "HSE06-D3(BJ)": 3.6, "rev-vdW-DF2": 2.71, "RPBE": 1.91}], "agreement": {"margin": 0.03, "all methods but RPBE": {"on_each_member's_sign": {"agree": 2, "disagree": 0}, "on_each_pair's_order": {"agree": 1, "disagree": 0}}, "all methods": {"on_each_member's_sign": {"agree": 2, "disagree": 0}, "on_each_pair's_order": {"agree": 1, "disagree": 0}}, "HSE06-D3(BJ) against r²SCAN+rVV10": {"on_each_member's_sign": {"agree": 2, "disagree": 0}, "on_each_pair's_order": {"agree": 1, "disagree": 0}, "mean_difference": 0.285, "mean_absolute_difference_as_percent_of_the_mean_size": 9.9, "mean_absolute_difference_in_changes_between_members_as_percent_of_their_mean_size": 14.3}, "rev-vdW-DF2 against r²SCAN+rVV10": {"on_each_member's_sign": {"agree": 2, "disagree": 0}, "on_each_pair's_order": {"agree": 1, "disagree": 0}, "mean_difference": -0.515, "mean_absolute_difference_as_percent_of_the_mean_size": 17.9, "mean_absolute_difference_in_changes_between_members_as_percent_of_their_mean_size": 9.1}, "RPBE against r²SCAN+rVV10": {"on_each_member's_sign": {"agree": 2, "disagree": 0}, "on_each_pair's_order": {"agree": 1, "disagree": 0}, "mean_difference": -1.39, "mean_absolute_difference_as_percent_of_the_mean_size": 48.2, "mean_absolute_difference_in_changes_between_members_as_percent_of_their_mean_size": 9.1}}}]}